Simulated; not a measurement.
{"formula": "Sc4HfAg", "space_group": "P4/mmm", "property": "orbital make-up of the electronic states", "method": {"name": "r²SCAN, with Löwdin's projections of the states", "program": "our DFT code", "known_error": "In our tests on 61 crystals, our DFT code and VASP agreed within 0.05 eV on a centre and 1 point on a share nine times in ten, but another choice of orbitals often changes a share by 10 to 60% of itself, and typically moves a centre by 0.1 eV, or by 0.3 for an early metal's d and 0.7 for a metal's p."}, "notes": ["Our DFT code projects the states on free atoms' orbitals, made orthogonal by Löwdin's method, and our own script averages over energy, so counts and shares are approximate.", "A shell's centre is the mean energy of the middle 80% of its filled states, over all its element's atoms, and its marks are the means around their 10% and 90% points. Its count includes its share of the bonds, so a formally empty shell has one too.", "Energies are from the Fermi level, and states are counted down to −12 eV, or −17 for Sc 3d and Hf 5d. A shell may have gaps between its marks, so its centre is a mean and needn't be a level. Weight in a distant band can pull a mark far out, and the centre too.", "Densities of states are of both spins, and are converged to about 5%, except beside narrow peaks and in dips. Those at the Fermi level are averaged over about 0.1 eV, so beside a steep edge they take in its tail.", "The rest of the states lies in shells that aren't named, such as most elements' outer s, or in no orbital, as between the atoms. Most metals' empty p shells aren't projected on, so their neighbours' counts and shares take in part of that weight.", "The d shell of Sc is wide enough to take in part of the neighbours' states, so its weight in the filled states and at the Fermi level can be too high.", "These states are calculated without spin–orbit coupling, which would split Hf 5d."], "caution": "The crystal's structure or ground state is in some doubt; see the notes after the results.", "structure": {"cell": {"a": 3.236, "c": 13.089}, "sites": [["Sc", "2g", 0, 0, 0.355], ["Sc", "2h", 0.5, 0.5, 0.1691], ["Hf", "1a", 0, 0, 0], ["Ag", "1d", 0.5, 0.5, 0.5]], "relaxed_in": "r²SCAN", "starting_structure": "a calculated one from the Alexandria database"}, "values": {"filled_shells": {"Sc 3d": {"electrons_per_atom": 1.8, "centre_eV": -0.96, "lower_mark_eV": -3.0, "upper_mark_eV": -0.2}, "Hf 5d": {"electrons_per_atom": 3.2, "centre_eV": -1.11, "lower_mark_eV": -2.5, "upper_mark_eV": -0.2}, "Ag 4d": {"electrons_per_atom": 9.8, "centre_eV": -5.29, "lower_mark_eV": -5.8, "upper_mark_eV": -4.7}}, "states_at_the_fermi_level_per_eV_per_atom": 1.22, "mean_states_per_eV_per_atom_in_ranges_from_the_fermi_level": {"−1.5 to 0 eV": 1.04, "−0.3 to 0 eV": 1.34, "0 to 0.3 eV": 0.97, "0 to 1.5 eV": 1.24}, "shares_at_the_fermi_level_percent": {"Sc 3d": 64, "Hf 5d": 16, "Ag 4d": 1, "the rest": 20}, "states_at_the_fermi_level_per_eV_per_atom_of_its_element": {"Sc 3d": 1.17, "Hf 5d": 1.18, "Ag 4d": 0.052}}, "ground_state": {"method": "r²SCAN", "program": "our DFT code", "energy_above_hull_meV_per_atom": 81, "magnetic_order": "antiferromagnetic"}, "notes_on_the_results": {"notes": ["Within 1.5 eV of the Fermi level the density of states, per eV and atom and averaged over about 0.1 eV, is highest (1.47) at +0.80 eV. Within 1.5 eV of the Fermi level it is lowest (0.58) at −1.35 eV.", "The remaining notes are on the crystal's structure and ground state.", "DFT often gives a metal weak moments that the real one lacks, so this one's may not be real."]}, "run_times": {"this_property": ["Our DFT code, r²SCAN single point with density of states (12 atoms, 363 k-points, 1,200-point k-mesh for the density of states, spin-polarised): 48 s on 16 vCPUs (AMD EPYC)."]}}